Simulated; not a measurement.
{"property": "hyperfine couplings of a paramagnetic defect, as ESR and ENDOR would see them", "host": "β-Si₃N₄", "formula": "Si3N4", "defect": "B on a site of Si next to C on a site of N", "symbol": "B_Si–C_N", "charge": 1, "spin_S": "1/2", "lies_on": "site 1 of N's 2 kinds (3 Si at a mean 1.73 Å in the crystal)", "method": "Every coupling is calculated by DFT, and not measured, in the plane-wave PAW program VASP 6.6.1 (a patched build), with the tensors as in Szász, Hornos, Marsman and Gali (Phys. Rev. B 88, 075202). Each is under its method's name: the screened hybrid HSE06; DD-PBE0, an unscreened hybrid with a share of 1/ε∞ = 0.248 of exact exchange (with ε∞ from r²SCAN in our DFT code); the meta-GGA r²SCAN; or the GGA PBEsol. With less exact exchange a trapped carrier tends to spread further. The cell has 168 sites, on r²SCAN's lattice from our DFT code, with the Γ point alone, a cutoff of 400 eV and the PAW files B, C, N and Si_GW. The starting structure and the spin came from an earlier search over sites, shapes and spins, in r²SCAN and HSE06 in our DFT code. HSE06 relaxed it at that spin, aiming at forces under 0.05 eV/Å. Each method was then made self-consistent at that one structure and spin, from HSE06's orbitals. The contact term includes VASP's perturbative term for the core's polarisation at B, C and N, which VASP finds with a GGA's potential in every method. It leaves out the frozen core's polarisation at Si. The calculation is scalar-relativistic, with no spin–orbit coupling, and so has no g shift and no orbital term. It has no vibrations either. Nuclear spins, moments and abundances are from EasySpin's table, after Stone (IAEA INDC(NDS)-0658 and 0650).", "lab_check": "For nuclei other than transition-metal guests' own, the method passed its check against 73 measured couplings of 45 centres: HSE06's median error in a coupling's size was 7%, with 65 within 30%. DD-PBE0's was 7%, r²SCAN's 10% and PBEsol's 19%. HSE06's median error in 16 measured quadrupole couplings' sizes was 8%, and 58 of 71 centres had the point group of their source's model. Signs weren't checked, and many of the measured values were read from abstracts or from others' tables. Another 8 measured centres have no finished calculation.", "known_error": "In tests in HSE06 on a few centres, the largest coupling of the atom with the most spin changed by up to 7% in a cell twice as large (5 centres, in SiC, AlN, Si₃N₄ and HfO₂), by up to 3% with a higher cutoff and finer grids (9 centres), and by under 1% when relaxed further (10). In the first two of those tests, weaker couplings changed by up to 11% and 6%. All of those were at the Γ point. For five more centres in smaller cells of InGaZnO₄, In₂O₃ and ZnO, three of them at a mean-value point, the higher cutoff and finer grids changed none by over 4%. In narrower gaps the spin reaches further, and the errors are larger: for Se⁺ in Si, in PBEsol, 512 sites on a mesh changed the nearest Si's coupling by about 20%, and a weaker one by over a factor of two. Each PAW file was tested on a few small radicals or free ions, against all-electron X2C in PySCF in the same functional, with the coupling's operator by our own code. Each isotope below has VASP's error in a for the worst test with s-like spin, and for the worst with pure p or d spin, whose a comes from polarisation alone, where there was such a test. Those errors are percentages of the all-electron HSE06 value, and a positive one lies on the side away from zero. With p or d spin, much of r²SCAN's and PBEsol's difference from HSE06 in a is this error in the core's treatment, so b and the atoms' spins compare the functionals more fairly. The field gradients weren't tested in that way. Quadrupole couplings of B, Zn, Ga, Ge and In may be somewhat off. Searching 61 defects again, with three times the random moves, found a lower state at 7 of their 183 stable charges (4%).", "definitions": "Couplings are for H = S·A·I, with the state's whole spin S, and include the sign of the isotope's magnetic moment. The isotropic part a is the contact term. The axial part b is half of the dipolar principal value of largest size, so an axial tensor has a + 2b along its axis and a − b across it. At g = 2, 28.0 MHz splits a line by 1 mT. Vzz is the electric field gradient's principal value of largest size, and η is |Vxx − Vyy|/|Vzz|. In the methods other than HSE06, b and Vzz are from the principal values whose axes lie nearest to HSE06's. An atom's spin is the net spin, in electrons, of all the space that is nearer to it than to any other atom, so a vacancy's is shared among its neighbours. The parts by angular momentum are those within its PAW sphere, which misses much of a diffuse orbital and can take in some of a neighbour's. Places are in Å from the defect's middle. They and the axes are in the Cartesian frame of the primitive cell below. A small v is a vacancy.", "structure_in_HSE06": {"in_words": "One B lies 0.66 Å from a 4-fold site of Si, with 3 N at 1.47 to 1.50 Å. One C lies 0.82 Å from a 3-fold site of N, with 1 N at 1.54 Å and 2 Si at 1.88 Å. Those two atoms are 2.72 Å apart.", "atoms_as_element_x_y_z_spin": ["B 1.17 0.56 -0.41 0.01", "C -1.17 -0.56 0.41 0.75", "N 0.53 1.88 -0.39 0.03", "N 1.52 -0.09 -1.70 0.00", "N 1.56 -0.07 0.90 0.02", "N -1.02 -0.49 1.94 0.02", "Si -2.45 0.63 -0.30 0.01", "Si -1.17 -2.31 -0.29 0.01"]}, "spin_on_all_atoms_by_element": {"HSE06": {"B": 0.01, "C": 0.75, "N": 0.18, "Si": 0.06}, "DD-PBE0": {"B": 0.01, "C": 0.75, "N": 0.18, "Si": 0.06}, "r²SCAN": {"B": 0.01, "C": 0.74, "N": 0.19, "Si": 0.06}, "PBEsol": {"B": 0.01, "C": 0.67, "N": 0.23, "Si": 0.08}}, "isotopes": {"¹³C": {"I": "1/2", "γ/2π_MHz/T": 10.708, "natural_abundance_percent": 1.07, "tests_on_radicals": {"with s-like spin": {"all_electron_a_in_HSE06_MHz": 288, "VASP's_error_percent": {"HSE06": 1, "r²SCAN": 9, "PBEsol": 5}}, "with pure p spin": {"all_electron_a_in_HSE06_MHz": 83.2, "VASP's_error_percent": {"HSE06": 5, "r²SCAN": 40, "PBEsol": 19}}, "VASP's_error_in_b_in_HSE06_percent": 3}}, "¹¹B": {"I": "3/2", "γ/2π_MHz/T": 13.663, "Q_barn": 0.04059, "natural_abundance_percent": 80.1, "tests_on_radicals": {"with s-like spin": {"all_electron_a_in_HSE06_MHz": 375, "VASP's_error_percent": {"HSE06": 1, "r²SCAN": 2, "PBEsol": 4}}, "with pure p spin": {"all_electron_a_in_HSE06_MHz": -22.0, "VASP's_error_percent": {"HSE06": 99, "r²SCAN": -81, "PBEsol": 5}}, "VASP's_error_in_b_in_HSE06_percent": 2}}, "²⁹Si": {"I": "1/2", "γ/2π_MHz/T": -8.465, "natural_abundance_percent": 4.6832, "tests_on_radicals": {"with s-like spin": {"all_electron_a_in_HSE06_MHz": -416, "VASP's_error_percent": {"HSE06": 1, "r²SCAN": -5, "PBEsol": 2}}, "with pure p spin": {"all_electron_a_in_HSE06_MHz": -145, "VASP's_error_percent": {"HSE06": 3, "r²SCAN": -15, "PBEsol": 8}}, "VASP's_error_in_b_in_HSE06_percent": -1}}, "¹⁴N": {"I": "1", "γ/2π_MHz/T": 3.078, "Q_barn": 0.02044, "natural_abundance_percent": 99.632, "tests_on_radicals": {"with s-like spin": {"all_electron_a_in_HSE06_MHz": 127, "VASP's_error_percent": {"HSE06": 2, "r²SCAN": 13, "PBEsol": 5}}, "with pure p spin": {"all_electron_a_in_HSE06_MHz": 26.2, "VASP's_error_percent": {"HSE06": 6, "r²SCAN": 67, "PBEsol": 22}}, "VASP's_error_in_b_in_HSE06_percent": 3}}}, "about_the_shells": "No symmetry was imposed on the runs. The approximate point group has those of the crystal's operations that keep the nearby atoms within 0.07 Å (0.2 Å in a flexible network, if its bonds match), and the main spins and their couplings within 15%, in HSE06 or on a mesh if one was run. Spins and tensors are averaged over it, since the supercell and its k-point often have less symmetry than the defect. Where they split like nuclei by more than that, the group found is too low. A shell is the nuclei of one element that lie about as far from the defect's middle and whose principal values match within about 5% of the largest, by symmetry or by chance. Its values are their mean, and its place, neighbours and axis are those of one of them. Only the defect's own atoms, those with the most spin and the most strongly coupled are given, and none that lies nearly as close to the defect's image in the next cell. The values are for one frozen structure, whose spin can be gathered on fewer atoms than ESR finds. A real centre that hops or tunnels between like distortions shows their average, and one on another of the host's sites may differ.", "approximate_point_group": "C1", "shells": [{"nucleus": "¹³C", "count": 1, "role": "the defect's own and the one with the most spin in HSE06", "place_Å": "-1.17 -0.56 0.41", "neighbours": "1 N at 1.54 Å and 2 Si at 1.88 Å", "spin_on_each_atom": {"HSE06": 0.746, "DD-PBE0": 0.747, "r²SCAN": 0.742, "PBEsol": 0.674}, "spin_in_its_sphere_in_HSE06": {"s": 0.033, "p": 0.392}, "isotropic_a_MHz": {"HSE06": 139, "DD-PBE0": 139, "r²SCAN": 199, "PBEsol": 105}, "core's_part_of_a_in_HSE06_MHz": -81.9, "axial_b_MHz": {"HSE06": 71.2, "DD-PBE0": 71.3, "r²SCAN": 73.2, "PBEsol": 64.5}, "principal_values_in_HSE06_MHz": [282, 69.8, 66.7], "axis_of_b_in_HSE06": "0.89 0.41 -0.20"}, {"nucleus": "¹¹B", "count": 1, "role": "the defect's own", "place_Å": "1.17 0.56 -0.41", "from_the_nearest_atom_with_the_most_spin_Å": 2.72, "neighbours": "3 N at 1.47 to 1.50 Å", "spin_on_each_atom": {"HSE06": 0.011, "DD-PBE0": 0.011, "r²SCAN": 0.008, "PBEsol": 0.014}, "spin_in_its_sphere_in_HSE06": {"p": -0.003}, "isotropic_a_MHz": {"HSE06": -1.07, "DD-PBE0": -1.06, "r²SCAN": -1.11, "PBEsol": -0.25}, "core's_part_of_a_in_HSE06_MHz": 0.66, "axial_b_MHz": {"HSE06": 0.94, "DD-PBE0": 0.93, "r²SCAN": 0.85, "PBEsol": 0.98}, "principal_values_in_HSE06_MHz": [-2.23, -1.78, 0.81], "axis_of_b_in_HSE06": "0.86 0.39 -0.33", "quadrupole_coupling_eQVzz/h_MHz": {"HSE06": 3.4, "DD-PBE0": 3.4, "r²SCAN": 3.38, "PBEsol": 3.07}, "η_in_HSE06": 0.07}, {"nucleus": "²⁹Si", "count": 1, "place_Å": "0.69 0.27 2.35", "from_the_nearest_atom_with_the_most_spin_Å": 2.81, "neighbours": "4 N at 1.71 to 1.91 Å", "spin_on_each_atom": {"HSE06": 0.021, "DD-PBE0": 0.021, "r²SCAN": 0.022, "PBEsol": 0.023}, "spin_in_its_sphere_in_HSE06": {"s": 0.006, "p": 0.01, "d": 0.001}, "isotropic_a_MHz": {"HSE06": -55.6, "DD-PBE0": -55.7, "r²SCAN": -59.8, "PBEsol": -60.8}, "axial_b_MHz": {"HSE06": -3.81, "DD-PBE0": -3.82, "r²SCAN": -3.85, "PBEsol": -3.94}, "principal_values_in_HSE06_MHz": [-63.2, -52.0, -51.5], "axis_of_b_in_HSE06": "0.80 0.57 0.21"}, {"nucleus": "²⁹Si", "count": 1, "place_Å": "-2.45 0.63 -0.30", "from_the_nearest_atom_with_the_most_spin_Å": 1.88, "neighbours": "3 N at 1.72 to 1.73 Å and 1 C at 1.88 Å", "spin_on_each_atom": {"HSE06": 0.007, "DD-PBE0": 0.007, "r²SCAN": 0.004, "PBEsol": 0.01}, "spin_in_its_sphere_in_HSE06": {"s": -0.004, "p": -0.005, "d": 0.007}, "isotropic_a_MHz": {"HSE06": 36.2, "DD-PBE0": 36.2, "r²SCAN": 38.0, "PBEsol": 29.4}, "axial_b_MHz": {"HSE06": -2.33, "DD-PBE0": -2.33, "r²SCAN": -2.37, "PBEsol": -2.16}, "principal_values_in_HSE06_MHz": [40.6, 36.6, 31.6]}, {"nucleus": "²⁹Si", "count": 1, "place_Å": "-1.17 -2.31 -0.29", "from_the_nearest_atom_with_the_most_spin_Å": 1.88, "neighbours": "3 N at 1.71 to 1.73 Å and 1 C at 1.88 Å", "spin_on_each_atom": {"HSE06": 0.005, "DD-PBE0": 0.005, "r²SCAN": 0.002, "PBEsol": 0.007}, "spin_in_its_sphere_in_HSE06": {"s": -0.003, "p": -0.005, "d": 0.005}, "isotropic_a_MHz": {"HSE06": 26.4, "DD-PBE0": 26.3, "r²SCAN": 28.7, "PBEsol": 20.2}, "axial_b_MHz": {"HSE06": -1.92, "DD-PBE0": -1.92, "r²SCAN": -1.85, "PBEsol": -1.78}, "principal_values_in_HSE06_MHz": [29.9, 26.7, 22.6]}, {"nucleus": "²⁹Si", "count": 1, "place_Å": "-1.20 -2.31 2.48", "from_the_nearest_atom_with_the_most_spin_Å": 2.71, "neighbours": "4 N at 1.70 to 1.91 Å", "spin_on_each_atom": {"HSE06": 0.01, "DD-PBE0": 0.01, "r²SCAN": 0.011, "PBEsol": 0.012}, "spin_in_its_sphere_in_HSE06": {"s": 0.002, "p": 0.005}, "isotropic_a_MHz": {"HSE06": -20.3, "DD-PBE0": -20.3, "r²SCAN": -21.6, "PBEsol": -21.7}, "axial_b_MHz": {"HSE06": -2.1, "DD-PBE0": -2.1, "r²SCAN": -2.14, "PBEsol": -2.21}, "principal_values_in_HSE06_MHz": [-24.5, -18.4, -18.0], "axis_of_b_in_HSE06": "-0.15 0.94 -0.30"}, {"nucleus": "¹⁴N", "count": 1, "place_Å": "-3.82 -0.43 -0.39", "from_the_nearest_atom_with_the_most_spin_Å": 2.77, "neighbours": "3 Si at 1.73 to 1.74 Å", "spin_on_each_atom": {"HSE06": 0.042, "DD-PBE0": 0.042, "r²SCAN": 0.045, "PBEsol": 0.052}, "spin_in_its_sphere_in_HSE06": {"s": 0.004, "p": 0.028}, "isotropic_a_MHz": {"HSE06": 9.43, "DD-PBE0": 9.41, "r²SCAN": 10.3, "PBEsol": 8.44}, "core's_part_of_a_in_HSE06_MHz": -2.07, "axial_b_MHz": {"HSE06": 2.35, "DD-PBE0": 2.34, "r²SCAN": 2.55, "PBEsol": 2.7}, "principal_values_in_HSE06_MHz": [14.1, 7.13, 7.04], "axis_of_b_in_HSE06": "0.89 -0.39 0.25", "quadrupole_coupling_eQVzz/h_MHz": {"HSE06": -2.2, "DD-PBE0": -2.21, "r²SCAN": -2.11, "PBEsol": -1.98}, "η_in_HSE06": 0.14}, {"nucleus": "²⁹Si", "count": 1, "place_Å": "-2.46 0.63 2.47", "from_the_nearest_atom_with_the_most_spin_Å": 2.71, "neighbours": "4 N at 1.70 to 1.90 Å", "spin_on_each_atom": {"HSE06": 0.006, "DD-PBE0": 0.006, "r²SCAN": 0.006, "PBEsol": 0.007}, "spin_in_its_sphere_in_HSE06": {"s": 0.001, "p": 0.001, "d": 0.001}, "isotropic_a_MHz": {"HSE06": -10.8, "DD-PBE0": -10.9, "r²SCAN": -11.4, "PBEsol": -10.8}, "axial_b_MHz": {"HSE06": -0.67, "DD-PBE0": -0.67, "r²SCAN": -0.66, "PBEsol": -0.59}, "principal_values_in_HSE06_MHz": [-12.2, -10.5, -9.8], "axis_of_b_in_HSE06": "0.69 -0.68 -0.24"}], "agreement_between_methods": {"about": "Each is against HSE06. The overlap is 1 − Σ|s − s′|/Σ(|s| + |s′|) over all atoms, and is 1 where their spins are the same. The counts and the mean are over the shells above that have a principal value of 5 MHz or more in HSE06, and the mean is of the changes' sizes, in the principal value whose axis lies nearest to that of HSE06's largest. DD-PBE0 has nearly HSE06's share of exact exchange in this host, so their agreement is little test.", "DD-PBE0": {"overlap_of_the_atoms'_spins": 1.0, "shells_with_the_same_sign_of_a": "7 of 7", "same_strongest_shell": true, "mean_change_in_the_largest_principal_value_percent": 0}, "r²SCAN": {"overlap_of_the_atoms'_spins": 0.98, "shells_with_the_same_sign_of_a": "7 of 7", "same_strongest_shell": true, "mean_change_in_the_largest_principal_value_percent": 9}, "PBEsol": {"overlap_of_the_atoms'_spins": 0.93, "shells_with_the_same_sign_of_a": "7 of 7", "same_strongest_shell": true, "mean_change_in_the_largest_principal_value_percent": 11}}, "host_crystal": {"space_group": "P6_3/m", "primitive_cell_Å": ["0.0000 0.0000 -2.9061", "3.8027 -6.5865 0.0000", "-7.6055 0.0000 0.0000"], "supercell_matrix": [[0, 2, 1], [0, 1, -1], [-4, -1, 0]], "nearest_image_Å": 13.2}, "run_times": ["a rough start in PBEsol or PBEsol+U, an HSE06 relaxation, and the couplings in HSE06 and then in the three other methods, in VASP (168 atoms): 1,893 s on 16 vCPUs (AMD EPYC)."]}